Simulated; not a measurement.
{"formula": "Eu2ScNbO7", "space_group": "Imma", "property": "refractive index and optical absorption", "method": {"name": "r²SCAN by independent particles, moved to HSE06's gap, without excitons, local fields, phonons or spin–orbit coupling", "program": "dft", "known_error": "We have no test on magnets, and in our tests on 54 other crystals with direct gaps over 1.2 eV, it missed the refractive index measured below the gap by 3% on average."}, "notes": ["Spin–orbit coupling, which is left out, splits a partly filled f shell, and may change the gap and this spectrum markedly.", "The onsets share the error of HSE06's gap. We have no test on trivalent europium, whose empty 4f level may set the gap, and in our tests on three chalcogenides of divalent europium, whose gaps start from 4f levels, HSE06 was 1 to 1.5 eV narrower than the measured gap.", "The remaining notes are on the crystal's structure and ground state.", "r²SCAN puts Eu's filled 4f levels too high, which narrows the gap of a compound of divalent Eu or closes it, and its volume can be 5% too small. It also binds trivalent Eu too weakly, by about 0.6 eV for each Eu atom beyond its usual error, in our test against measurement.", "Beside the open 4f shell of trivalent Ce, Eu or Yb, the gap in r²SCAN usually opens at the 4f levels, and was 4 to 8 times too narrow in our tests on five oxides.", "r²SCAN can choose the wrong magnetic order, or give one to a crystal that really has none."], "caution": "Some of these results are doubtful; see the notes after them.", "structure": {"cell": {"a": 7.321, "b": 7.473, "c": 10.441}, "sites": [["Eu", "4a", 0, 0, 0], ["Eu", "4c", 0.25, 0.25, 0.25], ["Sc", "4d", 0.25, 0.25, 0.75], ["Nb", "4b", 0, 0, 0.5], ["O", "4e", 0, 0.25, 0.1295], ["O", "4e", 0, 0.25, 0.4325], ["O", "4e", 0, 0.25, 0.8487], ["O", "16j", 0.199, 0.0338, 0.625]], "relaxed_in": "r²SCAN", "starting_structure": "a calculated one from the Alexandria database"}, "values": {"refractive_index_at_long_wavelengths": 2.1, "electronic_permittivity": 4.43, "refractive_index_at_589_nm": 2.18, "refractive_index_at_589_nm_by_polarisation": {"along a": 2.21, "along b": 2.14, "along c": 2.19}, "birefringence_at_long_wavelengths": 0.065, "birefringence_at_589_nm": 0.077, "abbe_number": null, "onset_of_direct_absorption_at_1_per_μm_eV": 2.88, "onset_above_band_gap_eV": 0.27, "onset_of_direct_absorption_at_10_per_μm_eV": 3.22, "direct_absorption_at_589_nm_per_μm": 0, "efficiency_of_an_ideal_solar_cell_0.5_μm_thick_by_direct_absorption_percent": 5.9}, "ground_state": {"method": "r²SCAN", "program": "dft", "energy_above_hull_meV_per_atom": 7, "magnetic_order": "ferromagnetic"}, "notes_on_the_results": {"notes": ["Every transition is moved up by 2.43 eV, which makes the least direct gap 2.63 eV, as in HSE06. The band gap in HSE06 is 2.61 eV, and without phonons nothing is absorbed between the two.", "The transition across r²SCAN's least direct gap, at Γ, is forbidden or nearly so: its Kane energy 2|p|²/m is under 0.01 eV. No transition at that point up to 3.0 eV higher has a mean Kane energy of 1 eV.", "The polarisations' onsets lie close together: their spread, from where one reaches 1 per μm to where all do, is 0.02 eV.", "Up to 10 eV, the mean ε₂, smoothed by 0.1 eV, has peaks of 1.6 at 3.3 eV, 1.4 at 4.4 eV and 4.6 at 7.9 eV.", "The mean index rises by 0.0796 from 656 to 486 nm, for an Abbe number of 14.8, which doesn't count, since the crystal absorbs at or near those wavelengths.", "Sunlight (AM1.5G) offers 5.0 mA/cm² above the band gap of 2.61 eV, of which a film 500 nm thick on a mirror, with no reflection at its front, absorbs 2.8. With only the radiative loss of a perfect absorber with that gap, a film's efficiency would be 5.9%. That is as uncertain as the absorption near the edge.", "The shift exceeds the gap that it corrects, so the strength of the absorption near the edge is uncertain. Where that absorption is strong, the index is uncertain too, even at long wavelengths. In a magnet one shift for all transitions is crude, and those within an ion's own shell, which colour many such crystals, are missing. r²SCAN misplaces the f levels of Eu, so the transitions from or to them are unreliable.", "The remaining notes are on the crystal's structure and ground state.", "Its Eu has a moment of about 6 μB, which marks it as trivalent, or nearly so. The real trivalent ion has no moment in its ground state, since its orbital moment, which is left out here, cancels its spin. r²SCAN also puts its one empty majority-spin 4f level at or just above the Fermi level, which closes any real gap or makes it far too narrow."]}, "run_times": {"this_property": ["HSE06 single point with band energies (22 atoms, 3×3×3 k-mesh, bands at 5 k-points, spin-polarised): 1.8 min on 16 vCPUs (Intel Xeon).", "r²SCAN single point with independent-particle optics (22 atoms, 160 k-points, 80-point k-mesh for the optics, 243 bands, k·p interpolation between the k-points, spin-polarised): 1.8 min on 16 vCPUs (Intel Xeon).", "r²SCAN single point with independent-particle optics (22 atoms, 160 k-points, 1 k-point for the optics, 94 empty bands, spin-polarised): 3.1 min on 16 vCPUs (Intel Xeon).", "Together these used 1.8 vCPU-hours."]}}